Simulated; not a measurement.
{"formula": "Na2CrF4", "space_group": "P2_1/c", "property": "dielectric response", "method": {"name": "r²SCAN+U (U = 1 eV on Cr) finite displacements for the vibrations and the Born charges, by forces and Berry phases, and HSE06 perturbation theory for the electronic permittivity, at 0 K, in its magnetic order", "program": "dft", "known_error": "In our tests of this method on magnetic insulators in which HSE06 gave a value, most of them with a U, the electronic permittivity was typically 5% from the measured one (12 crystals, whose mean errors reached 10%), and the static one typically 7% (15, many measured at room temperature, whose mean errors reached 21%)."}, "notes": ["Perturbation theory here doesn't take r²SCAN with spin, so the electronic permittivity is HSE06's, on the same structure.", "The indices and the reflectance, at normal incidence, hold well below the gap and above the vibrations, and the polarisability is by Clausius and Mossotti's relation. A single permittivity is a mean over directions, and the single index and the reflectance follow from the mean electronic permittivity. The principal indices are listed lowest first, and the birefringence is their spread.", "Tensors have x along a and y in the plane of a and b, and a Born tensor is that of the atom at its site's listed position, with a row for each direction of the field. An element's sites are numbered in the structure's order.", "The listed frequencies are harmonic, at Γ and transverse, with each degenerate set given once. Stability away from Γ wasn't calculated.", "The remaining notes are on the crystal's structure and ground state.", "In our tests on five chlorides and bromides, the gap in r²SCAN with a U was up to 1.5 eV too narrow. We have tested no fluoride, whose gap may be several eV too narrow.", "r²SCAN+U can choose the wrong magnetic order, or give one to a crystal that really has none."], "caution": "The crystal's structure or ground state is in some doubt; see the notes after the results.", "values": {"static_permittivity": 6.03, "electronic_permittivity": 2.02, "ionic_permittivity": 4.0, "refractive_index": 1.42, "principal_refractive_indices": [1.408, 1.416, 1.444], "birefringence": 0.036, "reflectance_below_the_gap": 0.03, "electronic_polarisability_Å3_per_formula_unit": 5.38, "static_permittivity_tensor": [[6.41, 0, -1.36], [0, 6.57, 0], [-1.36, 0, 5.1]], "electronic_permittivity_tensor": [[2.08, 0, -0.01], [0, 2.01, 0], [-0.01, 0, 1.98]], "born_charges_e": [{"site": "Na", "mean": 1.07, "tensor": [[1.02, 0, 0], [-0.01, 1.09, -0.09], [0, -0.05, 1.11]]}, {"site": "Cr", "mean": 1.98, "tensor": [[2.2, 0.11, 0.29], [0.07, 2.03, -0.13], [0.22, -0.16, 1.71]]}, {"site": "F1", "mean": -0.99, "tensor": [[-0.83, 0.02, -0.01], [0, -1.3, -0.23], [-0.01, -0.25, -0.85]]}, {"site": "F2", "mean": -1.07, "tensor": [[-1.29, -0.05, -0.14], [-0.03, -0.81, -0.15], [-0.1, -0.13, -1.11]]}], "infrared_active_frequencies_cm-1": [85, 103, 119, 127, 148, 151, 175, 188, 201, 210, 215, 221, 248, 265, 278, 291, 304, 444, 448, 484, 522], "permittivity_that_each_adds": [0.4, 0.07, 0.16, 0.17, 0.08, 0.35, 0.31, 0.0, 0.3, 0.71, 0.04, 0.47, 0.09, 0.09, 0.0, 0.25, 0.02, 0.1, 0.27, 0.11, 0.01], "other_optical_frequencies_cm-1": [87, 105, 146, 150, 160, 173, 182, 188, 195, 209, 215, 263, 290, 302, 363, 394, 443, 464], "highest_polar_longitudinal_frequency_cm-1": 554}, "structure": {"cell": {"a": 3.357, "b": 9.36, "c": 5.641, "beta": 92.77}, "sites": [["Na", "4e", 0.4874, 0.1822, 0.5783], ["Cr", "2a", 0, 0, 0], ["F", "4e", 0.0072, 0.6958, 0.6321], ["F", "4e", 0.4307, 0.0486, 0.2416]], "relaxed_in": "r²SCAN+U (U = 1 eV on Cr)", "starting_structure": "a measured one from the Crystallography Open Database"}, "ground_state": {"method": "r²SCAN+U", "program": "dft", "energy_above_hull_meV_per_atom": 68, "magnetic_order": "ferromagnetic", "kind_of_order_is_decided_in_this_method": false}, "notes_on_the_results": {"notes": ["Of the 4.00 that the ions add to the mean permittivity, 0.71 comes from the vibration at 210 cm⁻¹ (kinetic energy 48% F, 41% Na and 12% Cr), 0.47 from that at 221 cm⁻¹ (43% Cr, 36% F and 21% Na) and 0.40 from that at 85 cm⁻¹ (47% F, 42% Cr and 11% Na). The polar vibrations' mean frequency, weighted by what each adds and taken over inverse squares, is 160 cm⁻¹.", "The lowest optical vibration's kinetic energy is 47% F, 42% Cr and 11% Na, and the highest one's 57% F and 42% Cr.", "The structure's symmetry forbids piezoelectricity.", "For comparison, the crystal was relaxed again and calculated wholly in PBEsol, with a U of 2.8 eV on Cr. Its volume there is 1.7% larger. Its gap on the k-mesh is then 2.47 eV. That gives a mean electronic permittivity of 2.20 and a static one of 6.65, with the lowest vibration at 81 cm⁻¹. That relaxation, and any run in PBEsol with phonons or Berry phases, count in this record's times, but not in its values.", "The remaining notes are on the crystal's structure and ground state.", "The lowest calculated mixture of competing phases rests on the fitted energy of Cr, with which that metal's compounds are usually off by 0.1 eV for each of its atoms, and seldom by over 0.3. Alloys and other metal-rich compounds of Cr are left out in r²SCAN+U, and one of them might lower the mixture.", "The magnetic order is undecided, since the lowest states are too close to rank with confidence."]}, "run_times": {"this_property": ["r²SCAN+U finite-difference Γ-point phonons with their ground state (14 atoms, 105 k-points, spin-polarised): 2.5 min on 16 vCPUs (AMD EPYC).", "r²SCAN+U single point with Berry-phase polarisation, 22 runs (14 atoms, 135 k-points, spin-polarised): 11 to 24 s each on 16 vCPUs (AMD EPYC), summing to 6.8 min.", "HSE06 single point (14 atoms, 24 k-points, spin-polarised): 93 s on 16 vCPUs (AMD EPYC).", "HSE06 DFPT permittivity and Born charges with their ground state (14 atoms, 24 k-points, further k-points of its own for the field's response, spin-polarised): 3.8 min on 16 vCPUs (AMD EPYC).", "PBEsol+U single point, 4 runs (14 atoms, spin-polarised): from 7 s (36 k-points, light settings) to 13 s (48 k-points) on 4 vCPUs (AMD EPYC), summing to 36 s.", "PBEsol+U single point (14 atoms, 216 k-points, spin-polarised): 10 s on 16 vCPUs (AMD EPYC).", "PBEsol+U search for the lowest filling of the orbitals, 2 runs (14 atoms, 20 k-points, spin-polarised, light settings): 5 to 7 s each on 4 vCPUs (AMD EPYC).", "PBEsol+U relaxation (14 atoms, 48 k-points, spin-polarised, 5 steps): 9 s on 16 vCPUs (AMD EPYC).", "PBEsol+U single point with band energies, 2 runs (14 atoms, 216 k-points, spin-polarised): 11 s (bands at 25 k-points) and 21 s (bands at 129 k-points) on 16 vCPUs (AMD EPYC).", "PBEsol+U DFPT Γ-point phonons, permittivity and Born charges with their ground state (14 atoms, 80 k-points, further k-points of its own for the field's response, spin-polarised): 56 s on 16 vCPUs (AMD EPYC).", "Together these used 4.4 vCPU-hours."]}}